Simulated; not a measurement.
{"formula": "Hg3Tl4O2", "space_group": "C2/m", "property": "electric field gradients and quadrupole couplings", "method": {"name": "r²SCAN+rVV10", "program": "dft", "known_error": "These runs use's own PAW data, which differ from the ground state's."}, "notes": ["The gradients are for atoms at rest. Vzz is the tensor's principal value of largest size. A coupling is the size of eQVzz/h, for the isotope's tabulated quadrupole moment Q (Stone, IAEA, INDC(NDS)-0833, 2021). A site's number counts its element's sites in the structure's order.", "Spin–orbit coupling is left out, which can move the gradients at and beside Hg and Tl. In our tests it moved some heavy elements' by next to nothing, and Bi's in Bi₂Se₃ by over half."], "caution": "Some of these results are doubtful; see the notes after them.", "structure": {"cell": {"a": 16.486, "b": 3.46, "c": 8.197, "beta": 106.58}, "sites": [["Hg", "2a", 0, 0, 0], ["Hg", "4i", 0.1537, 0, 0.4955], ["Tl", "4i", 0.203, 0, 0.1429], ["Tl", "4i", 0.4455, 0, 0.2831], ["O", "4i", 0.3281, 0, 0.0612]], "relaxed_in": "r²SCAN+rVV10", "starting_structure": "a calculated one from the Alexandria database"}, "values": {"sites": {"Hg1": {"Vzz_1e21_V_per_m2": -6.72, "asymmetry": 0.15, "Vzz_axis": "at 46° to its shortest bond (to Tl)", "isotope": "201Hg", "quadrupole_coupling_size_MHz": 62.9, "highest_NQR_line_MHz": 31.6}, "Hg2": {"Vzz_1e21_V_per_m2": -15.3, "asymmetry": 0.01, "Vzz_axis": "towards a neighbouring Tl", "isotope": "201Hg", "quadrupole_coupling_size_MHz": 143, "highest_NQR_line_MHz": 71.5}, "Tl1": {"Vzz_1e21_V_per_m2": -28.2, "asymmetry": 0.33}, "Tl2": {"Vzz_1e21_V_per_m2": -41.1, "asymmetry": 0.03}, "O": {"Vzz_1e21_V_per_m2": 2.41, "asymmetry": 0.52, "isotope": "17O", "quadrupole_coupling_size_MHz": 1.49, "highest_NQR_line_MHz": 0.427}}}, "ground_state": {"method": "r²SCAN+rVV10", "program": "dft", "energy_above_hull_meV_per_atom": 88, "magnetic_order": "none"}, "notes_on_the_results": {"notes": ["At Tl1, Tl2 and O, a coarser mesh of k-points may change the gradient by up to a quarter, or by 0.04 × 10²¹ V/m² where it is small.", "We haven't compared a gradient at Hg1, Hg2, Tl1 and Tl2 with measurement, so the known error doesn't cover it.", "The remaining notes are on the crystal's structure and ground state.", "The ground state's bands, in r²SCAN+rVV10, touch or overlap only slightly, and that functional can close a real gap."]}, "run_times": {"this_property": ["r²SCAN+rVV10 single point with electric field gradients (9 atoms, 1,920 k-points): 39 s on 16 vCPUs (Intel Xeon).", "r²SCAN+rVV10 single point with electric field gradients on a coarser k-mesh as a check (9 atoms, 864 k-points): 40 s on 4 vCPUs (Intel Xeon).", "Together these used 13 vCPU-minutes."]}}